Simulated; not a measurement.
{"formula": "YAu2Sn2", "space_group": "P2_1/m", "property": "orbital make-up of the electronic states", "method": {"name": "r²SCAN, with Löwdin's projections of the states", "program": "our DFT code", "known_error": "In our tests on 61 crystals, our DFT code and VASP agreed within 0.05 eV on a centre and 1 point on a share nine times in ten, but another choice of orbitals often changes a share by 10 to 60% of itself, and typically moves a centre by 0.1 eV, or by 0.3 for an early metal's d and 0.7 for a metal's p."}, "notes": ["Our DFT code projects the states on free atoms' orbitals, made orthogonal by Löwdin's method, and our own script averages over energy, so counts and shares are approximate.", "A shell's centre is the mean energy of the middle 80% of its filled states, over all its element's atoms, and its marks are the means around their 10% and 90% points. Its count includes its share of the bonds, so a formally empty shell has one too.", "Energies are from the Fermi level, and states are counted down to −12 eV, or −17 for Y 4d, Sn 5s and Sn 5p. A shell may have gaps between its marks, so its centre is a mean and needn't be a level. Weight in a distant band can pull a mark far out, and the centre too.", "Densities of states are of both spins, and are converged to about 5%, except beside narrow peaks and in dips. Those at the Fermi level are averaged over about 0.1 eV, so beside a steep edge they take in its tail.", "The rest of the states lies in shells that aren't named, such as most elements' outer s, or in no orbital, as between the atoms. Most metals' empty p shells aren't projected on, so their neighbours' counts and shares take in part of that weight.", "The d shell of Y is wide enough to take in part of the neighbours' states, so its weight in the filled states and at the Fermi level can be too high.", "These states are calculated without spin–orbit coupling, which would split Au 5d and Sn 5p."], "values": {"filled_shells": {"Y 4d": {"electrons_per_atom": 2.1, "centre_eV": -2.77, "lower_mark_eV": -6.9, "upper_mark_eV": -0.4}, "Au 5d": {"electrons_per_atom": 9.6, "centre_eV": -5.07, "lower_mark_eV": -6.0, "upper_mark_eV": -3.8}, "Sn 5s": {"electrons_per_atom": 1.6, "centre_eV": -7.33, "lower_mark_eV": -9.6, "upper_mark_eV": -2.4}, "Sn 5p": {"electrons_per_atom": 2.8, "centre_eV": -3.02, "lower_mark_eV": -6.5, "upper_mark_eV": -0.6}}, "states_at_the_fermi_level_per_eV_per_atom": 0.28, "mean_states_per_eV_per_atom_in_ranges_from_the_fermi_level": {"−1.5 to 0 eV": 0.47, "−0.3 to 0 eV": 0.38, "0 to 0.3 eV": 0.27, "0 to 1.5 eV": 0.37}, "shares_at_the_fermi_level_percent": {"Sn 5p": 46, "Y 4d": 28, "Au 5d": 8, "Sn 5s": 6, "the rest": 12}, "states_at_the_fermi_level_per_eV_per_atom_of_its_element": {"Y 4d": 0.39, "Au 5d": 0.059, "Sn 5s": 0.043, "Sn 5p": 0.32}}, "structure": {"cell": {"a": 4.668, "b": 4.618, "c": 11.551, "beta": 103.17}, "sites": [["Y", "2e", 0.1544, 0.25, 0.3138], ["Au", "2e", 0.7208, 0.25, 0.4883], ["Au", "2e", 0.7922, 0.25, 0.8445], ["Sn", "2e", 0.2908, 0.25, 0.0218], ["Sn", "2e", 0.3134, 0.25, 0.653]], "relaxed_in": "r²SCAN", "starting_structure": "a calculated one from the Alexandria database"}, "ground_state": {"method": "r²SCAN", "program": "our DFT code", "energy_above_hull_meV_per_atom": 113, "magnetic_order": "none"}, "notes_on_the_results": {"notes": ["Within 1.5 eV of the Fermi level the density of states, per eV and atom and averaged over about 0.1 eV, is highest (0.56) at −1.15 eV. Within 1.5 eV of the Fermi level it is lowest (0.25) at +0.10 eV."]}, "run_times": {"this_property": ["Our DFT code, r²SCAN single point with density of states (10 atoms, 256 k-points, 1,176-point k-mesh for the density of states): 51 s on 16 vCPUs (Intel Xeon)."]}}